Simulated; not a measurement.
{"title": "Si(SiH₃)₄(g) → Si(SiH₃)₃* + SiH₃*, at the two atoms of one dimer (bare Si and bare Si) on otherwise H-covered Si(001)-2×1", "sort": "dissociative adsorption", "process": "epitaxy on Si from the vapour, or its doping, pretreatment or contamination", "equation": "Si(SiH₃)₄(g) → Si(SiH₃)₃* + SiH₃*", "surface": "H-covered Si(001)-2×1: rows of dimers, eight to a cell. Each dangling bond bears H, except at the reacting site. The site is the two atoms of one dimer (Si and Si), which are bare. What it costs to uncover a site isn't counted. In the equation, * marks a group on the surface.", "molecules": ["neopentasilane"], "series": [{"series": "dissociative adsorption, as the reaction changes (crystal: Si; face: (001)-2×1; cover of the other sites: H; at the two atoms of one dimer (bare Si and bare Si))", "what_changes": "the reaction", "here": "Si(SiH₃)₄(g) → Si(SiH₃)₃* + SiH₃*"}, {"series": "dissociative adsorption, as the crystal changes (reaction: Si(SiH₃)₄(g) → Si(SiH₃)₃* + SiH₃*; face: (001)-2×1; cover of the other sites: H; site: the two atoms of one dimer)", "what_changes": "the crystal", "here": "Si, at the two atoms of one dimer (bare Si and bare Si)"}, {"series": "dissociative adsorption, as the face changes (reaction: Si(SiH₃)₄(g) → Si(SiH₃)₃* + SiH₃*; crystal: Si; cover of the other sites: H)", "what_changes": "the face", "here": "(001)-2×1, at the two atoms of one dimer (bare Si and bare Si)"}, {"series": "dissociative adsorption, as the cover of the other sites changes (reaction: Si(SiH₃)₄(g) → Si(SiH₃)₃* + SiH₃*; crystal: Si; face: (001)-2×1; at the two atoms of one dimer (bare Si and bare Si))", "what_changes": "the cover of the other sites", "here": "H"}, {"series": "dissociative adsorption, as the site changes (reaction: Si(SiH₃)₄(g) → Si(SiH₃)₃* + SiH₃*; crystal: Si; face: (001)-2×1; cover of the other sites: H)", "what_changes": "the site", "here": "at the two atoms of one dimer (bare Si and bare Si)"}], "method": {"slab": "The slab has 7 atomic layers, and was built at the bulk's r²SCAN+rVV10 lattice constants. Its lowest two layers are held, as is the underside's ending of H. The top's reconstruction and cover were chosen, and weren't tested against others. For this record DFT relaxed all but the 64 held atoms of the slab's 158 (Si₁₁₂H₄₆), in a periodic cell of 15.37 by 15.37 Å at 90° (2.36 nm²) that is 30 Å high. Any DFT that went into making the slab beforehand, as for its lattice constants, was done in our DFT code, another plane-wave PAW code.", "dft": "Plane-wave PAW DFT in VASP 6.6.1, with a cutoff of 500 eV, the single k-point (0.25, 0.25), Gaussian smearing of 0.02 eV and a dipole correction. Each gas is one molecule in a box, at the same cutoff. The PAW datasets are VASP's H_GW and Si, whose projectors are applied in real space on slabs. Structures were converged on r²SCAN+rVV10's own forces, to 0.03 eV/Å unless a doubt says otherwise, by our optimiser, in which a learned potential only chooses the next point. Each energy is then a single point from a fresh start, with its total moment held at a whole number. Where a closed shell on a slab had orbitals that polarise easily, or a narrow gap, a start with opposed moments was tried too, and a triplet if that won, if the gap was narrow or, in r²SCAN+rVV10, if one atom had filled and empty levels close together. A molecule with a small gap was tried at other total moments. Other methods began from r²SCAN+rVV10's moments, and on a slab kept an open shell's total. The lowest state is given, and that search can miss a lower one. The values in HSE06-D3(BJ), rev-vdW-DF2 and RPBE are such single points on r²SCAN+rVV10's structures, and not those methods' own minima or saddles. RPBE has no dispersion term, so can put a state that dispersion binds, as it does a large adsorbed molecule, far too high. The values on a finer k-mesh are single points on the same structures. Short launches in RPBE start each run, seed its spins, and print the charges of r²SCAN+rVV10's orbitals, which they then hold still. Their energies and forces, of which VASP can warn, aren't used.", "search": "Paths were searched with the potential PET-MAD (PET-MAD-S 1.6, learned from r²SCAN without spin), with D3(BJ) added. From 2 choices of reacting atoms it relaxed 108 poses with the bonds half made, tried to climb from 19 of them to saddles, and drove the bonds from 10 other starts, and found 11 paths, repeats included. 2 of the lowest paths were then tried in DFT. The record gives one that runs downhill from the gas if there is one, and otherwise the lowest, preferring those without side reactions. Each saddle has a negative curvature in DFT, and was followed down on both sides. A lower path, or another reaction altogether, may exist. Any barrier between the gas and the path's start wasn't searched for in DFT.", "clusters": "A value “on a cluster” is the slab's in HSE06-D3(BJ), plus the named method's less HSE06-D3(BJ)'s on H24Si14, which is cut from each structure around the reacting atoms, with H on its 12 cut bonds. A gas is its own cluster. Those runs are PySCF's, all-electron and scalar-relativistic (X2C), with density fitting and no counterpoise correction. The functionals are in x2c-TZVPPall with added diffuse functions, and the VV10 and rVV10 terms are evaluated on densities that were converged without them. Whatever the cluster leaves out, such as most of a molecule's binding by dispersion, stays the hybrid's. As a test of the cut, the change from r²SCAN+rVV10 to HSE06-D3(BJ) in the barrier differs by 0.02 eV between cluster and slab, or 5% of that value. In six other cases, ωB97M-V's values on a cluster lay a mean 0.07 eV (6%) from its values on the whole slab in our DFT code, mostly binding more, and 0.19 eV (25%) for one adsorption.", "zero_point_terms": "They are harmonic, from the vibrations of 14 atoms at and around the reacting bonds, with all the others held. Each is for r²SCAN+rVV10's own states, and needn't suit a method whose value is between others. None is given for a value whose free molecule isn't wholly among those atoms. DFT's are from central differences of 0.03 Å, which soften the turning of an X–H, so that a free H₂'s or HF's reads up to about 200i cm⁻¹. "}, "known_errors": ["This sort of step missed our check against measurements. Against 3 measured activation energies of hydrides' and HCl's sticking on Si(001) and Ge(001), with zero-point terms added and the lowest of our mechanisms for each, r²SCAN+rVV10 was off by 0.33 eV on average (98% of their mean size), and too low in each. On the same structures the error was 0.26 eV (77%) in HSE06-D3(BJ), 0.21 eV (62%) in rev-vdW-DF2, 0.19 eV (57%) in RPBE. An apparent activation energy of sticking is only a rough measure of the saddle's energy from the gas. These checks, and any counts of repeated searches, are from calculations in our DFT code, another code. On our DFT code's structures for 81 cases, VASP's barriers and energies differed from that code's by a mean 0.016 eV in r²SCAN+rVV10 (1.4% of their mean size), by 0.009 eV or less in HSE06-D3(BJ) and RPBE (under 1%), and by 0.031 eV in rev-vdW-DF2 (3%). In the 38 quickest of 64 cases that were repeated whole, r²SCAN+rVV10's values differed by a median 0.013 eV (1%). But three of those searches ended with another path or site, and had values up to fourfold, or 1.5 eV, apart.", "In 94 random steps of this kind, a second search with two to four times the tries found a path more than 0.1 eV lower, or one with no barrier, in 6, where barriers averaged 1.0 eV. Six slower ones hadn't ended, and neither search can find a mechanism that wasn't among its routes.", "In our DFT code, a finer k-mesh moved barriers and reaction energies by under 0.01 eV on average (under 1%), and by 0.17 eV at most.", "Energies are electronic ones, extrapolated to no smearing, with no zero-point, thermal or entropy terms and no spin–orbit coupling. They hold for this slab and coverage, and the slab's size wasn't varied for this case."], "reacting_bonds": {"site_and_mechanism": "Si(SiH₃)₃ goes to a surface Si atom and SiH₃ to the other", "bonds_to_form": ["Si159–Si12", "Si160–Si11"], "bonds_to_break": ["Si159–Si160"]}, "outcome": "One saddle was found on the path.", "values": [{"quantity": "barrier", "definition": "The energy of the saddle less that of the path's start.", "eV": {"r²SCAN+rVV10": 0.45, "HSE06-D3(BJ)": 0.47, "rev-vdW-DF2": 0.45, "RPBE": 0.86, "ωB97M-V on a cluster": 0.85, "r²SCAN+rVV10 on a finer k-mesh": 0.45}, "agreement": "The slab's 3 methods with dispersion span 0.02 eV, or 4% of r²SCAN+rVV10's value.", "zero_point_term_to_add_eV": {"r²SCAN+rVV10": -0.03}}, {"quantity": "saddle's energy from the gas", "definition": "The energy of the saddle less that of the reactants apart. It's negative where the saddle lies below the gas's level.", "eV": {"r²SCAN+rVV10": -0.13, "HSE06-D3(BJ)": -0.42, "rev-vdW-DF2": -0.19, "RPBE": 1.35, "ωB97M-V on a cluster": 0.06, "r²SCAN+rVV10 on a finer k-mesh": -0.13}, "agreement": "The slab's 3 methods with dispersion agree on the sign, and span 0.29 eV, or 223% of r²SCAN+rVV10's value. RPBE, without dispersion, has the opposite sign to r²SCAN+rVV10. ωB97M-V on a cluster has the opposite sign to r²SCAN+rVV10."}, {"quantity": "reverse barrier", "definition": "The energy of the saddle less that of the path's end.", "eV": {"r²SCAN+rVV10": 2.73, "HSE06-D3(BJ)": 2.83, "rev-vdW-DF2": 2.56, "RPBE": 2.59, "ωB97M-V on a cluster": 3.17, "r²SCAN+rVV10 on a finer k-mesh": 2.73}, "agreement": "The slab's 3 methods with dispersion span 0.27 eV, or 10% of r²SCAN+rVV10's value.", "zero_point_term_to_add_eV": {"r²SCAN+rVV10": -0.05}}, {"quantity": "largest rise", "definition": "Each method's own largest rise from one state to a later one, between the reactants and the products, among the states that it calculated. In r²SCAN+rVV10 it's from the path's start to the saddle.", "eV": {"r²SCAN+rVV10": 0.45, "HSE06-D3(BJ)": 0.47, "rev-vdW-DF2": 0.45, "RPBE": 1.35, "ωB97M-V on a cluster": 0.85, "r²SCAN+rVV10 on a finer k-mesh": 0.45}, "agreement": "The slab's 3 methods with dispersion span 0.02 eV, or 4% of r²SCAN+rVV10's value.", "zero_point_term_to_add_eV": {"r²SCAN+rVV10": -0.03}}, {"quantity": "adsorption energy", "definition": "The energy of the path's start less that of the reactants apart. It's negative where the gas binds, before it reacts. Only places near the reacting sites were searched.", "eV": {"r²SCAN+rVV10": -0.58, "HSE06-D3(BJ)": -0.89, "rev-vdW-DF2": -0.65, "RPBE": 0.48, "ωB97M-V on a cluster": -0.79, "r²SCAN+rVV10 on a finer k-mesh": -0.58}, "agreement": "The slab's 3 methods with dispersion agree on the sign, and span 0.31 eV, or 53% of r²SCAN+rVV10's value. RPBE, without dispersion, has the opposite sign to r²SCAN+rVV10."}, {"quantity": "reaction energy", "definition": "The energy of the path's end less that of the reactants apart. It's negative where the step releases energy. The product is the minimum in which this path ends, and may not be the lowest.", "eV": {"r²SCAN+rVV10": -2.86, "HSE06-D3(BJ)": -3.24, "rev-vdW-DF2": -2.75, "RPBE": -1.24, "ωB97M-V on a cluster": -3.12, "r²SCAN+rVV10 on a finer k-mesh": -2.86}, "agreement": "The slab's 3 methods with dispersion agree on the sign, and span 0.49 eV, or 17% of r²SCAN+rVV10's value. RPBE, without dispersion, has the same sign as r²SCAN+rVV10."}], "rate_constants": {"about": "log₁₀ of rates in s⁻¹ over one saddle at one site, by harmonic transition-state theory. Each takes its method's energies, and r²SCAN+rVV10's quantum vibrations of the atoms that the zero-point terms cover, with those under 50 cm⁻¹ raised to that. The spread is that of the methods with dispersion. It isn't the whole error, since tunnelling, other paths, anharmonic motion and the other atoms' entropy are left out. None is given where a barrier is too low for the theory, or from a molecule that the method binds by under 3kT. They haven't been checked against measurements, and aren't rates of growth or etching.", "tables": [{"of": "From the path's start over the saddle. The molecule can desorb instead, so this doesn't rank gases by how readily they react.", "rates": [{"celsius": 400, "log10_per_second": {"r²SCAN+rVV10": 9.1, "HSE06-D3(BJ)": 8.9, "rev-vdW-DF2": 9.0, "RPBE": null, "ωB97M-V on a cluster": 6.1}, "spread_in_decades": 3.0}, {"celsius": 600, "log10_per_second": {"r²SCAN+rVV10": 9.8, "HSE06-D3(BJ)": 9.7, "rev-vdW-DF2": 9.8, "RPBE": null, "ωB97M-V on a cluster": 7.5}, "spread_in_decades": 2.3}, {"celsius": 800, "log10_per_second": {"r²SCAN+rVV10": 10.3, "HSE06-D3(BJ)": 10.2, "rev-vdW-DF2": 10.3, "RPBE": null, "ωB97M-V on a cluster": 8.4}, "spread_in_decades": 1.9}, {"celsius": 1000, "log10_per_second": {"r²SCAN+rVV10": 10.6, "HSE06-D3(BJ)": 10.5, "rev-vdW-DF2": 10.6, "RPBE": null, "ωB97M-V on a cluster": 9.0}, "spread_in_decades": 1.6}]}, {"of": "Backwards from the path's end over the saddle.", "rates": [{"celsius": 400, "log10_per_second": {"r²SCAN+rVV10": -7.4, "HSE06-D3(BJ)": -8.2, "rev-vdW-DF2": -6.2, "RPBE": -6.4, "ωB97M-V on a cluster": -10.8}, "spread_in_decades": 4.6}, {"celsius": 600, "log10_per_second": {"r²SCAN+rVV10": -2.8, "HSE06-D3(BJ)": -3.4, "rev-vdW-DF2": -1.8, "RPBE": -2.0, "ωB97M-V on a cluster": -5.4}, "spread_in_decades": 3.6}, {"celsius": 800, "log10_per_second": {"r²SCAN+rVV10": 0.1, "HSE06-D3(BJ)": -0.3, "rev-vdW-DF2": 0.9, "RPBE": 0.8, "ωB97M-V on a cluster": -2.0}, "spread_in_decades": 2.9}, {"celsius": 1000, "log10_per_second": {"r²SCAN+rVV10": 2.1, "HSE06-D3(BJ)": 1.7, "rev-vdW-DF2": 2.8, "RPBE": 2.7, "ωB97M-V on a cluster": 0.4}, "spread_in_decades": 2.4}]}]}, "notes": ["HSE06-D3(BJ)'s exact exchange is on VASP's coarser grid (PRECFOCK = Fast). "], "states": {"about": "All of these are r²SCAN+rVV10's, unless a key names another method. An atom's number is its place in the cell, and a bonded neighbour is any atom within about 1.3 times the sum of the covalent radii, which at a saddle can be a mere contact. Energies count from the surface before the step, with any arriving gas far away. An imaginary wavenumber is from DFT's curvature along a direction that the optimiser's model gave, so its size is roughly a lower limit. Stiff vibrations are the harmonic ones above 1300 cm⁻¹, of the atoms around the reacting bonds alone. A slab's gap and edges are those of the whole thin slab at its k-points, surface states and underside included, so they aren't the material's own. Those points omit Γ, so they can overstate even the slab's gap, and serve only to compare states. Where a molecule has no bound empty level, its LUMO is a state of its box. The dipole is the whole cell's, and is positive where its positive end is on top. Bader's charges are left out where their basins were doubtful, and on a slab with covalent bonds between like atoms, where their signs can mislead. Hirshfeld's are on another scale, and are usually several times smaller. ", "in_order": [{"state": "the surface before the step", "is": "a minimum", "bonded_neighbours_Å": {"Si11": "Si12 2.30, Si23 2.38, Si27 2.38", "Si12": "Si11 2.30, Si28 2.33, Si24 2.33"}, "hirshfeld_charges_e": {"Si11": -0.09, "Si12": 0.09}, "gap_eV": {"r²SCAN+rVV10": 1.17, "HSE06-D3(BJ)": 1.55}, "band_edges_from_the_vacuum_eV": {"r²SCAN+rVV10": {"highest_filled": -5.15, "lowest_empty": -3.99}, "HSE06-D3(BJ)": {"highest_filled": -5.34, "lowest_empty": -3.79}}, "dipole_e_Å": 0.14}, {"state": "the arriving gas", "is": "a molecule of Si₅H₁₂", "lengths_Å": {"Si159–Si160": 2.33}, "stiff_vibrations_per_cm": [2203, 2215, 2216], "bonded_neighbours_Å": {"Si159": "Si160 2.33, Si172 2.33, Si164 2.33, Si168 2.33", "Si160": "H162 1.48, H161 1.48, H163 1.48, Si159 2.33"}, "hirshfeld_charges_e": {"Si159": 0.01, "Si160": 0.21}, "homo_lumo_gap_eV": {"r²SCAN+rVV10": 6.25, "HSE06-D3(BJ)": 6.85}}, {"state": "the path's start", "is": "a minimum", "energy_eV": -0.58, "lengths_Å": {"Si159–Si12": 3.83, "Si160–Si11": 4.45, "Si159–Si160": 2.35}, "stiff_vibrations_per_cm": [2173, 2197, 2207], "bonded_neighbours_Å": {"Si11": "Si12 2.30, Si23 2.33, Si27 2.33", "Si12": "Si11 2.30, Si28 2.37, Si24 2.37", "Si159": "Si164 2.33, Si172 2.33, Si168 2.34, Si160 2.35", "Si160": "H161 1.49, H163 1.49, H162 1.49, Si159 2.35"}, "hirshfeld_charges_e": {"Si11": 0.1, "Si12": -0.05, "Si159": 0.0, "Si160": 0.19}, "gap_eV": {"r²SCAN+rVV10": 1.11, "HSE06-D3(BJ)": 1.51}, "dipole_e_Å": 0.02}, {"state": "the saddle", "is": "a saddle", "energy_eV": -0.13, "lengths_Å": {"Si159–Si12": 2.67, "Si160–Si11": 2.94, "Si159–Si160": 2.43}, "angles_deg": {"Si160–Si159–Si12": 77, "Si159–Si160–Si11": 100}, "imaginary_wavenumber_per_cm": 255, "stiff_vibrations_per_cm": [2154, 2169, 2223], "bonded_neighbours_Å": {"Si11": "Si27 2.34, Si23 2.34, Si12 2.35", "Si12": "Si11 2.35, Si28 2.35, Si24 2.35, Si159 2.67", "Si159": "Si172 2.35, Si164 2.35, Si160 2.43, Si168 2.43, Si12 2.67", "Si160": "H161 1.48, H163 1.48, H162 1.49, Si159 2.43"}, "hirshfeld_charges_e": {"Si11": -0.01, "Si12": 0.01, "Si159": -0.01, "Si160": 0.21}, "gap_eV": {"r²SCAN+rVV10": 0.87, "HSE06-D3(BJ)": 1.14}, "dipole_e_Å": 0.34}, {"state": "the path's end", "is": "a minimum", "energy_eV": -2.86, "lengths_Å": {"Si159–Si12": 2.37, "Si160–Si11": 2.33, "Si159–Si160": 4.5}, "stiff_vibrations_per_cm": [2197, 2213, 2215], "bonded_neighbours_Å": {"Si11": "Si160 2.33, Si27 2.36, Si23 2.36, Si12 2.42", "Si12": "Si159 2.37, Si28 2.37, Si24 2.37, Si11 2.42", "Si159": "Si168 2.34, Si172 2.34, Si164 2.34, Si12 2.37", "Si160": "H163 1.49, H161 1.49, H162 1.49, Si11 2.33"}, "hirshfeld_charges_e": {"Si11": 0.01, "Si12": 0.02, "Si159": 0.0, "Si160": 0.2}, "gap_eV": {"r²SCAN+rVV10": 1.97, "HSE06-D3(BJ)": 2.4}, "dipole_e_Å": 0.19}]}, "structures": {"about": "Positions in Å of the reacting groups and the atoms that hold them, with the vacuum along +z. The slab is periodic in its plane, so two bonded atoms may be printed a cell apart. The minima and saddles are r²SCAN+rVV10's.", "the path's start": "Si11 8.75 7.69 14.53; Si12 10.96 7.69 15.17; Si23 7.79 5.72 13.75; Si24 11.42 5.81 13.80; Si27 7.79 9.66 13.75; Si28 11.42 9.57 13.80; Si159 12.55 7.73 18.66; Si160 10.20 7.76 18.73; H161 9.60 6.54 18.13; H162 9.80 7.79 20.17; H163 9.63 8.96 18.08; Si164 13.57 9.63 17.76; H165 15.00 9.61 18.15; H166 13.48 9.68 16.27; H167 12.95 10.86 18.31; Si168 13.21 7.76 20.91; H169 14.69 7.76 21.02; H170 12.68 8.97 21.58; H171 12.68 6.56 21.62; Si172 13.54 5.80 17.80; H173 14.97 5.79 18.21; H174 12.88 4.59 18.37; H175 13.47 5.72 16.32", "the saddle": "Si11 8.43 7.69 14.93; Si12 10.78 7.69 14.93; Si23 7.80 5.75 13.77; Si24 11.41 5.74 13.79; Si27 7.80 9.62 13.77; Si28 11.41 9.64 13.79; Si159 11.72 7.70 17.43; Si160 9.31 7.69 17.73; H161 9.07 6.35 17.17; H162 8.73 7.70 19.11; H163 9.06 9.04 17.16; Si164 13.14 9.57 17.42; H165 14.39 9.14 18.10; H166 13.46 10.01 16.04; H167 12.56 10.71 18.18; Si168 11.69 7.75 19.86; H169 13.10 7.79 20.32; H170 10.98 8.96 20.36; H171 11.04 6.54 20.42; Si172 13.12 5.82 17.46; H173 14.36 6.23 18.16; H174 12.51 4.69 18.20; H175 13.47 5.38 16.08", "the path's end": "Si11 8.39 7.69 14.99; Si12 10.81 7.69 15.06; Si23 7.80 5.77 13.75; Si24 11.41 5.78 13.79; Si27 7.80 9.60 13.75; Si28 11.41 9.60 13.78; Si159 11.85 7.71 17.19; Si160 7.35 7.68 17.08; H161 7.70 6.46 17.85; H162 5.87 7.71 16.89; H163 7.74 8.88 17.88; Si164 13.26 9.56 17.42; H165 14.50 9.16 18.14; H166 13.63 10.09 16.08; H167 12.61 10.65 18.20; Si168 10.65 7.75 19.19; H169 11.70 7.73 20.25; H170 9.85 8.99 19.36; H171 9.78 6.56 19.39; Si172 13.24 5.84 17.46; H173 14.47 6.24 18.19; H174 12.57 4.77 18.23; H175 13.63 5.30 16.13"}, "run_times": ["relaxations with the learned potential PET-MAD and D3(BJ) (158 atoms): 69 s on 8 vCPUs (AMD EPYC).", "search for the step's paths with the learned potential PET-MAD and D3(BJ) (175 atoms): 3,675 s on 16 vCPUs (AMD EPYC).", "single points of a molecule or a capped cluster in HSE06-D3(BJ), ωB97M-V, r²SCAN+rVV10, in a triple-zeta basis, in PySCF, 2 runs (17 to 21 atoms): 86 to 253 s each on 8 vCPUs (AMD EPYC, Intel Xeon).", "single points of a molecule or a capped cluster in HSE06-D3(BJ), ωB97M-V, r²SCAN+rVV10, in a triple-zeta basis, in PySCF, 3 runs (38 atoms): 672 to 686 s each on 16 vCPUs (AMD EPYC, Intel Xeon)."]}